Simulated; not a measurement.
{"formula": "Zr2ON2", "space_group": "P1", "property": "Bader charges", "method": {"name": "r²SCAN, with Bader's analysis of the density", "program": "our DFT code", "known_error": "In our tests on over 100 crystals, our DFT code's and VASP's mean charges of an element differed by 0.01 e in the median, and by about 0.3 e at most, in perchlorates, where our DFT code's match a calculation with all the electrons."}, "notes": ["Sites are numbered by element in the order of the structure's list, and are given only where an element's atoms differ by 0.05 e or more.", "A Bader charge is not an oxidation state: in a salt it's usually smaller, and in an alloy it also counts how the atoms share the space.", "Our own script averages the atoms' charges, and gives any maximum of the density on a bond between two like atoms of a non-metal or metalloid to those atoms.", "The remaining notes are on the crystal's structure and ground state.", "The gap in r²SCAN is typically 20 to 30% too narrow, by our tests."], "values": {"mean_charges_e": {"Zr": 2.46, "O": -1.41, "N": -1.75}, "charges_of_unlike_sites_e": {"Zr1": 2.49, "Zr2": 2.45, "Zr3": 2.42, "Zr4": 2.46, "Zr5": 2.46, "Zr6": 2.45, "Zr7": 2.44, "Zr8": 2.46, "Zr9": 2.43, "Zr10": 2.45, "Zr11": 2.46, "Zr12": 2.46, "Zr13": 2.46, "Zr14": 2.46, "Zr15": 2.5, "Zr16": 2.49}, "mean_basin_volumes_Å3": {"Zr": 10.9, "O": 13.6, "N": 14.9}}, "structure": {"cell": {"a": 8.776, "b": 8.785, "c": 8.794, "alpha": 109.49, "beta": 109.44, "gamma": 109.38}, "sites": [["Zr", "1a", 0, 0, 0], ["Zr", "1a", 0.0001, 0.4952, 0.5037], ["Zr", "1a", 0.0305, 0.2351, 0.7138], ["Zr", "1a", 0.2137, 0.4515, 0.1718], ["Zr", "1a", 0.2412, 0.6901, 0.9569], ["Zr", "1a", 0.2663, 0.2159, 0.4764], ["Zr", "1a", 0.2871, 0.9577, 0.7471], ["Zr", "1a", 0.4656, 0.1802, 0.2175], ["Zr", "1a", 0.4935, 0.4168, 0.9267], ["Zr", "1a", 0.4975, 0.9235, 0.4316], ["Zr", "1a", 0.53, 0.7405, 0.719], ["Zr", "1a", 0.7133, 0.4504, 0.6694], ["Zr", "1a", 0.737, 0.1908, 0.9545], ["Zr", "1a", 0.7553, 0.708, 0.4541], ["Zr", "1a", 0.7787, 0.9492, 0.2456], ["Zr", "1a", 0.9691, 0.6726, 0.2183], ["O", "1a", 0.0079, 0.2385, 0.443], ["O", "1a", 0.0199, 0.9345, 0.2267], ["O", "1a", 0.2001, 0.9301, 0.9525], ["O", "1a", 0.4774, 0.6574, 0.4335], ["O", "1a", 0.5203, 0.9455, 0.1857], ["O", "1a", 0.7665, 0.4451, 0.9338], ["O", "1a", 0.7998, 0.7444, 0.7366], ["O", "1a", 0.9848, 0.432, 0.2344], ["N", "1a", 0.0195, 0.7467, 0.4922], ["N", "1a", 0.2162, 0.7189, 0.2044], ["N", "1a", 0.232, 0.1582, 0.6851], ["N", "1a", 0.2592, 0.2488, 0.235], ["N", "1a", 0.2825, 0.6945, 0.7265], ["N", "1a", 0.2971, 0.4804, 0.9793], ["N", "1a", 0.4828, 0.4773, 0.7028], ["N", "1a", 0.4894, 0.1715, 0.4742], ["N", "1a", 0.5108, 0.9771, 0.6902], ["N", "1a", 0.5206, 0.2146, 0.0063], ["N", "1a", 0.7075, 0.6754, 0.1897], ["N", "1a", 0.7145, 0.4365, 0.421], ["N", "1a", 0.7384, 0.9655, 0.9969], ["N", "1a", 0.777, 0.9765, 0.5022], ["N", "1a", 0.9772, 0.1947, 0.9209], ["N", "1a", 0.9775, 0.4662, 0.7359]], "relaxed_in": "r²SCAN", "starting_structure": "a calculated one from the Materials Project"}, "ground_state": {"method": "r²SCAN", "program": "our DFT code", "energy_above_hull_meV_per_atom": 0, "magnetic_order": "none"}, "run_times": {"this_property": ["Our DFT code, r²SCAN single point with Bader charges (40 atoms, 96 k-points): 60 s on 16 vCPUs (AMD EPYC)."]}}